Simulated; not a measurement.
{"formula": "Sc12RuAl3", "space_group": "P4/mmm", "property": "electric field gradients and quadrupole couplings", "method": {"name": "r²SCAN", "program": "dft", "known_error": "In our tests on 74 crystals, none a known magnet or with a U, 83 quadrupole couplings lay typically 10% from the measured ones, but small ones can be far off, and in four salts with nearly degenerate d orbitals Fe's Mössbauer splittings were mostly 1.6 to 3 times too large."}, "notes": ["The gradients are for atoms at rest. Vzz is the tensor's principal value of largest size. A coupling is the size of eQVzz/h, for the isotope's tabulated quadrupole moment Q (Stone, IAEA, INDC(NDS)-0833, 2021). A site's number counts its element's sites in the structure's order.", "The gradients are those of the magnetic state, whose order, uneven filling of the orbitals or slight distortion can give a site a gradient or an asymmetry that the structure's symmetry forbids. Where it makes a site's atoms differ, the largest is given. An NQR line leaves out the hyperfine field of that order, which would split it.", "The remaining notes are on the crystal's structure and ground state.", "r²SCAN can give a metal moments that are too large, or that the real one lacks, and can choose the wrong order."], "caution": "Some of these results are doubtful; see the notes after them.", "values": {"sites": {"Sc1": {"Vzz_1e21_V_per_m2": 3.19, "asymmetry": 0.0, "isotope": "45Sc", "quadrupole_coupling_size_MHz": 17.0, "highest_NQR_line_MHz": 3.64}, "Sc2": {"Vzz_1e21_V_per_m2": -1.48, "asymmetry": 0.0, "isotope": "45Sc", "quadrupole_coupling_size_MHz": 7.86, "highest_NQR_line_MHz": 1.68}, "Sc3": {"Vzz_1e21_V_per_m2": -0.96, "asymmetry": 0.0, "isotope": "45Sc", "quadrupole_coupling_size_MHz": 5.13, "highest_NQR_line_MHz": 1.1}, "Sc4": {"Vzz_1e21_V_per_m2": -1.68, "asymmetry": 0.91, "isotope": "45Sc", "quadrupole_coupling_size_MHz": 8.93, "highest_NQR_line_MHz": 1.74}, "Sc5": {"Vzz_1e21_V_per_m2": 0.37, "asymmetry": 0.78, "isotope": "45Sc", "quadrupole_coupling_size_MHz": 1.94, "highest_NQR_line_MHz": 0.389}, "Ru": {"Vzz_1e21_V_per_m2": 7.95, "asymmetry": 0.0, "isotope": "101Ru", "quadrupole_coupling_size_MHz": 88.5, "highest_NQR_line_MHz": 26.5}, "Al1": {"Vzz_1e21_V_per_m2": 0.17, "asymmetry": 0.0, "Vzz_axis": "along c", "isotope": "27Al", "quadrupole_coupling_size_MHz": 0.62, "highest_NQR_line_MHz": 0.186}, "Al2": {"Vzz_1e21_V_per_m2": 0.42, "asymmetry": 0.0, "Vzz_axis": "along c", "isotope": "27Al", "quadrupole_coupling_size_MHz": 1.47, "highest_NQR_line_MHz": 0.442}}}, "structure": {"cell": {"a": 4.478, "c": 17.079}, "sites": [["Sc", "1a", 0, 0, 0], ["Sc", "1b", 0, 0, 0.5], ["Sc", "2g", 0, 0, 0.2433], ["Sc", "4i", 0, 0.5, 0.1106], ["Sc", "4i", 0, 0.5, 0.3698], ["Ru", "1c", 0.5, 0.5, 0], ["Al", "1d", 0.5, 0.5, 0.5], ["Al", "2h", 0.5, 0.5, 0.2445]], "relaxed_in": "r²SCAN", "starting_structure": "a calculated one from the Alexandria database"}, "ground_state": {"method": "r²SCAN", "program": "dft", "energy_above_hull_meV_per_atom": 98, "magnetic_order": "ferrimagnetic"}, "notes_on_the_results": {"notes": ["By Löwdin's projections, Al1's p orbital along the axis of Vzz holds 0.95 electrons, and the two across it 0.98 each on average; Al2's p orbital along the axis of Vzz holds 0.95 electrons, and the two across it 0.98 each on average. These counts move charge from anions to cations, so they compare only between sites with like neighbours, and to about 0.03 electron. In our tests an imbalance of under 0.2 electron followed the gradient poorly.", "At Sc1, Sc2, Sc3, Sc4, Sc5 and Ru, a coarser mesh of k-points may change the gradient by up to a quarter, or by 0.04 × 10²¹ V/m² where it is small.", "Where the asymmetry is near 1, Vzz's sign and axis say little."]}, "run_times": {"this_property": ["r²SCAN single point with electric field gradients, 2 runs (16 atoms, spin-polarised): 74 s (256 k-points) and 96 s (588 k-points) on 16 vCPUs (Intel Xeon).", "r²SCAN single point (16 atoms, 256 k-points, spin-polarised): 44 s on 16 vCPUs (AMD EPYC).", "Together these used 57 vCPU-minutes."]}}